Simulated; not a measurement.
{"formula": "Co2P2O7·2H2O", "space_group": "P2_1/c", "property": "effective masses", "method": {"name": "r²SCAN+U without spin–orbit coupling or phonons, as the bare bands' conductivity masses, averaged over each edge's carriers at 300 K", "program": "The DFT code and BoltzTraP2 26.3.1"}, "notes": ["A carrier's mass is the harmonic mean over directions.", "The distance to the next band is the least at one k-point, among the states within 0.1 eV of the edge.", "The moments are held in their order, which a real crystal may have lost at 300 K. Another order, even of nearly the same energy, can halve or double a heavy mass.", "Values are capped at 50 mₑ. A heavier mass is only rough, and the interpolation's noise can make it far too light.", "These masses can depend strongly on the U, and with the same U two codes differed by a quarter in one of our tests. Real carriers in such a crystal may hop as small polarons, which are left out.", "The remaining notes are on the crystal's structure and ground state.", "In our tests on oxides, the gap in r²SCAN with a U missed measured ones by 0.5 eV on average, and was about as often too wide as too narrow.", "r²SCAN+U can choose the wrong magnetic order, or give one to a crystal that really has none."], "caution": "Some of these results are doubtful; see the notes after them.", "structure": {"cell": {"a": 6.337, "b": 13.982, "c": 9.275, "beta": 127.68}, "sites": [["Co", "4e", 0.1836, 0.1118, 0.4174], ["Co", "4e", 0.2959, 0.747, 0.8488], ["H", "4e", 0.0364, 0.5509, 0.6919], ["H", "4e", 0.1511, 0.0255, 0.759], ["H", "4e", 0.364, 0.6026, 0.533], ["H", "4e", 0.4393, 0.1743, 0.8168], ["P", "4e", 0.1407, 0.1875, 0.0739], ["P", "4e", 0.3872, 0.584, 0.1494], ["O", "4e", 0.0331, 0.5032, 0.281], ["O", "4e", 0.0524, 0.2044, 0.1928], ["O", "4e", 0.0819, 0.6609, 0.6213], ["O", "4e", 0.194, 0.6446, 0.1567], ["O", "4e", 0.3227, 0.23, 0.6002], ["O", "4e", 0.3189, 0.0208, 0.6287], ["O", "4e", 0.3257, 0.0933, 0.1538], ["O", "4e", 0.4299, 0.6243, 0.0155], ["O", "4e", 0.491, 0.6522, 0.5614]], "relaxed_in": "r²SCAN+U (U = 2.3 eV on Co)", "starting_structure": "a calculated one from the Materials Project"}, "values": {"electron_mass_mₑ": "over 50", "electron_masses_by_direction_mₑ": {"at 9° from the normal to the bc plane": 44, "along b": "over 50", "at 9° from c": "over 50"}, "electron_density_of_states_mass_mₑ": 22, "effective_density_of_conduction_states_at_300_K_per_cm3": 2.6e+21, "distance_to_the_next_conduction_band_of_its_spin_eV": 0.0, "hole_mass_mₑ": "over 50", "hole_masses_by_direction_mₑ": {"at 9° from the normal to the bc plane": "over 50", "along b": "over 50", "at 9° from c": "over 50"}, "hole_density_of_states_mass_mₑ": 17, "effective_density_of_valence_states_at_300_K_per_cm3": 1.7e+21, "distance_to_the_next_valence_band_of_its_spin_eV": 0.0}, "ground_state": {"method": "r²SCAN+U", "program": "dft", "energy_above_hull_meV_per_atom": 0, "magnetic_order": "antiferromagnetic"}, "notes_on_the_results": {"notes": ["Electrons: 43.6 mₑ at 9° from the normal to the bc plane, 170 along b and over 4800 at 9° from c, with a harmonic mean of 100. Their density-of-states mass, with all bands and valleys, is 22.0 mₑ. At the edge's own wavevector, the next band of its spin lies 0.02 eV higher. Among the states within 0.1 eV of the edge, that vertical distance falls to zero.", "Holes: 66 mₑ at 9° from the normal to the bc plane, 73 along b and 140 at 9° from c, with a harmonic mean of 83. Their density-of-states mass, with all bands and valleys, is 16.9 mₑ. At the edge's own wavevector, the next band of its spin lies 0.03 eV lower. Among the states within 0.1 eV of the edge, that vertical distance falls to zero.", "The magnetic cell is twice as large as the crystal's primitive cell. That folds the bands, so the next band can be the same one, brought from another wavevector.", "The interpolation failed our checks on a uniform k-mesh of 40 points, so these masses are from one of 120, with any finer points near the band edges."], "on_the_method": {"known_error": "We have no test on magnets or on bands as narrow as its electrons' and holes', whose masses depend strongly on the functional and the U, and whose real carriers often hop as small polarons."}}, "run_times": {"this_property": ["r²SCAN+U single point with band energies, 19 runs (136 atoms, 32 k-points, spin-polarised): from 2.2 min (bands at 1 k-point) to 24 min (bands at 108 k-points) on 16 vCPUs, summing to 2.7 h.", "BoltzTraP2, band interpolation and Boltzmann transport, 2 runs (136 atoms, 52 bands): 7 s (31 irreducible k-points) and 7 s (186 irreducible k-points) on 4 vCPUs (AMD EPYC).", "Together these used 42 vCPU-hours."]}}